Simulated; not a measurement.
{"formula": "Co2Ni3", "space_group": "I4/mmm", "property": "magnetocrystalline anisotropy and orbital moments", "method": {"name": "r²SCAN with spin–orbit coupling, in the projected form, by second variation, summed by tetrahedra", "program": "dft", "known_error": "On 20 ferromagnetic metals in our tests, given their measured structures and orders, it had the measured easy direction for 16 and the anisotropy constant within a factor of two for 10, but another order can reverse its sign. r²SCAN has no unique form for spins that can tilt. On 60 random magnets with small cells, in the DFT code but with smearing, older PAW data and coarser k-meshes, the spin–orbit part in its multicollinear form, which we trust less, differed from the projected form's by a median of 21%, and had the other sign for 6. In the projected form, second variation came within 10% of self-consistent runs for 56 of the 58 of those that had both."}, "notes": ["The anisotropy field is 2K/M, the magnetic hardness is √(K/μ₀M²), and the bound on the energy product is for a coercivity as large as that field.", "The anisotropy is for 0 K, and includes the dipolar energy. We haven't tested the orbital moments against measurements.", "An element's sites are numbered as they come in the structure.", "The remaining notes are on the crystal's structure and ground state.", "r²SCAN puts the magnetic metals Cr, Fe and Co too low in energy beside many of their compounds, so one that has been made can seem unstable, most of all where that element is among its competing phases.", "r²SCAN can give a metal moments that are too large, or that the real one lacks, and can choose the wrong order."], "values": {"anisotropy_constant_MJ_per_m3": 1.28, "anisotropy_energy_meV_per_magnetic_atom": 0.085, "easy_axis": "c", "direction_is_clear_of_the_k_point_error": true, "anisotropy_field_T": 2.5, "magnetic_hardness_parameter": 1.0, "bound_on_the_energy_product_kJ_per_m3": 323, "spin_magnetisation_T": 1.27, "orbital_moments_μB": {"spins along c": {"Co": 0.087, "Ni1": 0.047, "Ni2": 0.049}, "spins along a": {"Co": 0.073, "Ni1": 0.042, "Ni2": 0.041}}}, "measured": ["Measured on Co0.4Ni0.6 (alloy, Fm-3m): magnetic anisotropy constant -0.0074 MJ/m³ (293 K, K1; composition in %).", "Measured on Ni0.6Co0.4 (alloy, fcc, Fm-3m): saturation magnetisation 1.16 T."], "structure": {"cell": {"a": 2.442, "c": 17.765}, "sites": [["Co", "4e", 0, 0, 0.3991], ["Ni", "2a", 0, 0, 0], ["Ni", "4e", 0, 0, 0.2]], "relaxed_in": "r²SCAN", "starting_structure": "a calculated one from the Alexandria database"}, "ground_state": {"method": "r²SCAN", "program": "dft", "energy_above_hull_meV_per_atom": 8, "magnetic_order": "ferromagnetic"}, "notes_on_the_results": {"notes": ["Spin–orbit coupling is added to the collinear state by second variation. In r²SCAN the spin moments within atomic spheres are Co 1.99, Ni1 0.79, Ni2 0.74 μB. The magnetic atoms are taken to be those of Co, Ni1 and Ni2.", "The easy axis is c. Spins at right angles to it, along a, cost 0.085 meV per magnetic atom more, so K = 1.28 MJ/m³, to within about 0.04 from the k-points and how they are summed.", "In meV per magnetic atom, the energy along a less that along c is made of +0.091 from spin–orbit coupling in second variation with smearing, +0.001 from removing the smearing and −0.007 from the dipolar fields between the atoms (without a sample's shape). Half the change in each element's spin–orbit energy is Co +0.068, Ni +0.022. That splits what two elements cause together equally between them, and would add up to the first part if second order were exact.", "Orbital moments are means over a site's atoms, projected on orthogonalised (Löwdin) atomic orbitals, in second variation, and positive where parallel to the atom's spin.", "The dipolar part is summed over the spin density of the run without spin–orbit coupling. It leaves out each atom's field on itself, taking an atom to be all the points that lie nearest to it.", "In its projected form, r²SCAN sees the spin density only along the direction that is being tested, so a tilt of the spins away from that direction has no exchange field.", "The finest k-mesh has 5,400 points. The directions' energies are summed on it by tetrahedra, which have no smearing but converge more slowly with the k-mesh. The density, the spin and orbital moments and the elements' shares have a Gaussian smearing of 0.1 eV. The PAW data and the cutoff, of 561 eV, are the defaults of the DFT code."]}, "run_times": {"this_property": ["r²SCAN single point (5 atoms, 675 k-points, spin-polarised): 16 s on 4 vCPUs (Intel Xeon).", "NumPy and SciPy, dipolar sum over the spin density: 2 s on 4 vCPUs (Intel Xeon).", "r²SCAN single point with force-theorem magnetic anisotropy, continued from the converged state (5 atoms, 675 k-points, 5,400-point k-mesh for the non-self-consistent bands, spin-polarised): 2.0 min on 4 vCPUs (Intel Xeon).", "Together these used 9.1 vCPU-minutes."]}}